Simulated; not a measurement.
{"formula": "BiCuPtS3", "space_group": "P2_12_12_1", "property": "orbital make-up of the electronic states", "method": {"name": "r²SCAN, with Löwdin's projections of the states", "program": "our DFT code", "known_error": "In our tests on 61 crystals, our DFT code and VASP agreed within 0.05 eV on a centre and 1 point on a share nine times in ten, but another choice of orbitals often changes a share by 10 to 60% of itself, and typically moves a centre by 0.1 eV, or by 0.3 for an early metal's d and 0.7 for a metal's p."}, "notes": ["Our DFT code projects the states on free atoms' orbitals, made orthogonal by Löwdin's method, and our own script averages over energy, so counts and shares are approximate.", "A shell's centre is the mean energy of the middle 80% of its filled states, over all its element's atoms, and its marks are the means around their 10% and 90% points. Its count includes its share of the bonds, so a formally empty shell has one too.", "Energies are from the valence-band top, and states are counted down to −12 eV, or −17 for Bi 6s, Bi 6p and S 3p. A shell may have gaps between its marks, so its centre is a mean and needn't be a level. Weight in a distant band can pull a mark far out, and the centre too.", "The shares of the highest filled and the lowest empty state are means over any states that are degenerate with them. Those within 0.3 eV can differ, since a flatter band nearby can outweigh that state.", "The rest of the states lies in shells that aren't named, such as most elements' outer s, or in no orbital, as between the atoms. Most metals' empty p shells aren't projected on, so their neighbours' counts and shares take in part of that weight.", "These states are calculated without spin–orbit coupling, which would split Bi 6p and Pt 5d, and could mix or swap the make-up of the band edges.", "The remaining notes are on the crystal's structure and ground state.", "The ground state's band edges weren't searched for again with spin–orbit coupling, so its gap with that may be too wide. The ground state's two gaps alone don't show whether spin–orbit coupling has inverted the bands.", "r²SCAN puts Cu's and Ag's filled d levels too high, so such a compound's gap is typically 0.6 to 1.1 eV too narrow, and can close.", "With spin–orbit coupling a gap in r²SCAN is usually too narrow, unless the bands are inverted, so it needn't be nearer the real one than the gap without."], "values": {"filled_shells": {"Bi 6s": {"electrons_per_atom": 1.9, "centre_eV": -10.81, "lower_mark_eV": -14.4, "upper_mark_eV": -4.7}, "Bi 6p": {"electrons_per_atom": 2.3, "centre_eV": null, "lower_mark_eV": null, "upper_mark_eV": -1.2}, "Cu 3d": {"electrons_per_atom": 9.7, "centre_eV": -2.04, "lower_mark_eV": -3.9, "upper_mark_eV": -0.7}, "Pt 5d": {"electrons_per_atom": 8.6, "centre_eV": -3.53, "lower_mark_eV": -6.1, "upper_mark_eV": -1.6}, "S 3p": {"electrons_per_atom": 4.6, "centre_eV": -3.96, "lower_mark_eV": -6.4, "upper_mark_eV": -0.9}}, "shares_within_0.3_eV_of_the_valence_band_top_percent": {"S 3p": 45, "Cu 3d": 35, "Pt 5d": 11, "Bi 6p": 4, "Bi 6s": 1, "the rest": 5}, "shares_within_0.3_eV_of_the_conduction_band_bottom_percent": {"Bi 6p": 41, "S 3p": 26, "Pt 5d": 12, "Cu 3d": 5, "the rest": 16}, "shares_of_the_highest_filled_state_percent": {"S 3p": 48, "Cu 3d": 35, "Pt 5d": 11, "Bi 6p": 2, "the rest": 4}, "shares_of_the_lowest_empty_state_percent": {"Bi 6p": 44, "S 3p": 16, "Pt 5d": 13, "Cu 3d": 5, "the rest": 22}}, "structure": {"cell": {"a": 4.951, "b": 7.755, "c": 12.642}, "sites": [["Bi", "4a", 0.0901, 0.1191, 0.1307], ["Cu", "4a", 0.0226, 0.119, 0.4389], ["Pt", "4a", 0.0049, 0.6324, 0.7496], ["S", "4a", 0.2342, 0.6357, 0.9127], ["S", "4a", 0.2392, 0.1266, 0.9109], ["S", "4a", 0.2379, 0.3809, 0.704]], "relaxed_in": "r²SCAN", "starting_structure": "a calculated one from the Materials Project"}, "ground_state": {"method": "r²SCAN", "program": "our DFT code", "energy_above_hull_meV_per_atom": 0, "magnetic_order": "none"}, "notes_on_the_results": {"notes": ["Part of Bi 6p lies far down, among the s bands, which pull its lower mark down to −10.8 eV, and can pull its centre too, which comes out at −4.30 eV, so neither is given as a value."]}, "run_times": {"this_property": ["Our DFT code, r²SCAN single point with density of states (24 atoms, 72 k-points, 385-point k-mesh for the density of states): 87 s on 16 vCPUs (AMD EPYC)."]}}